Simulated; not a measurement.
{"film": "amorphous Ge₂As₃Se₅", "guest": "Ru", "charge": "+1", "method": "Plane-wave PAW DFT in our DFT code, at Γ, in fixed periodic cells with one added atom of the guest. Many starts were proposed by a learned potential, and r²SCAN found every structure here, with a cutoff of 330 eV, coarse grids and a held total spin. Energies are single points at those structures, with a free spin and the program's search for lower electronic states, in r²SCAN, r²SCAN+rVV10 and PBEsol at 570 eV, and in HSE06 and DD-PBE0 at 510 eV. (The cutoffs are smooth, and the program's warnings quote their upper ends, 10% higher.) Another method may prefer another site, spin or path than r²SCAN's. DD-PBE0 is PBE0 with 1/ε∞ of exact exchange, here 0.14. A full shell with a wide gap was tested for a magnetic state only in r²SCAN. There is no spin–orbit coupling, and no thermal or zero-point term. A cell's highest filled and lowest empty Kohn–Sham levels are given where they lie at the guest, shifted for its images, which can put them outside the gap.", "cells": "The film is modelled by 6 periodic cells, with no surface, which were chosen from 10 for a low energy and a wide gap. First a learned NEP potential quenched them from the melt at a median rate of about 0.5 K/ps under 0.3 GPa, and the learned PET-MAD-S 1.6 annealed those. r²SCAN, in an earlier build of our DFT code, then aged each by keeping whichever of over 100 local disturbances lowered it, and r²SCAN+rVV10 relaxed it to zero stress. This record uses 2 of them.", "check_against_measurements": "This film and charge haven't been checked. In the method's main check, which it missed, singly charged ions' barriers in SiO₂ and As₂Se₃ were about a quarter too low. Six looser comparisons were from 56% too low to 31% too high, and four disputed or doubtful measurements were missed by factors of 2 to 9.", "known_errors": "Cells' barriers scatter by a median 21% of their mean. A missed chain leaves a barrier too high, and a missed site too low. Searched twice as hard from another seed, 11 barriers under 2.8 eV moved by a mean of 7% (37% at worst). Higher ones are usually too high: 11 moved by a mean of 12% (39% at worst), mostly downwards. The RPA, at r²SCAN's structures, differed from 113 full shells' barriers by a mean of 4%, and VASP's r²SCAN from 14 barriers by 1%. In cells four times as large, 9 barriers at charge +1 moved by a mean of 1.4%, and 3 other saddles weren't found again. Real films have rarer and deeper traps, and other defects, than a few small cells do.", "film_alone": {"atoms_in_a_cell": {"As": 30, "Ge": 20, "Se": 50}, "density_g_per_cm3": 4.48, "r²SCAN_permittivity_at_Γ_as_a_median_of_three_cells": {"static": 9.21, "optical": 6.99}, "gap_at_Γ_eV": {"r²SCAN": 1.32, "r²SCAN+rVV10": 1.31, "PBEsol": 1.06, "HSE06": 1.78, "DD-PBE0": 1.85}, "flaws_summed_over_these_cells": {"As with 4 bonds": 1, "Ge with 3 bonds": 2, "Ge with 2 bonds": 2, "Se with 3 bonds": 3, "Se with 1 bonds": 2}}, "definitions": "A cell's barrier is the highest top on the lowest chain of hops found that takes the guest from its lowest site to a site at least 10 Å away, and counts from the lowest site. The search, in r²SCAN, pulled the guest from the low sites in many directions, ran elastic bands between some of them, converged the saddles that mattered, and relaxed to both sides of each. The other methods were run only at the first site and r²SCAN's one or two highest tops, so they can miss their own highest. It's that atom's own barrier, with no field and no other defect. The charge is the whole cell's, and the barrier has no correction for its images. The film's strain energy is that of its atoms as they stand, with the guest taken away, over the untouched film. Its lasting change compares the last site with the first, each emptied and relaxed. Two of the film's atoms count as bonded up to 0.33 Å over their covalent radii's sum, unless both are Si, Ge, B or P and they share two or more N, O or C neighbours. A bond is listed as broken or made only if their distance also changes by over 0.5 Å, and a metal's contacts with metals, Si or Ge aren't listed.", "this_charge's_mean_energy_over_the_stablest_at_mid-gap_eV": {"r²SCAN": 0.38, "HSE06": 0.43}, "methods_spread_percent_of_r²SCAN's": 9, "methods_agree_on_the_cells'_order": true, "rates": {"about": "log₁₀ of the rate a second of such a move, from each method's mean barrier, with an assumed prefactor of 10¹³ a second, no field, and the film and the charge unchanged. An error of 0.2 eV is 1.5 powers of ten at 400 °C.", "100 °C": {"r²SCAN": -12.9, "r²SCAN+rVV10": -13.3, "PBEsol": -12.0, "HSE06": -14.3, "DD-PBE0": -12.3, "r²SCAN's_slowest_and_fastest_cells": [-17.0, -9.0]}, "400 °C": {"r²SCAN": -1.4, "r²SCAN+rVV10": -1.6, "PBEsol": -0.9, "HSE06": -2.1, "DD-PBE0": -1.0, "r²SCAN's_slowest_and_fastest_cells": [-3.6, 0.8]}}, "by_cell": {"cell 1": {"search": "171 pulls and 17 bands met 160 sites and 27 converged saddles, in 13,177 force calls, of which the last 4,639 gained little or nothing.", "r²SCAN": {"lowest_site": {"film's_bonds_changed": {"broken": {"As–Se": 1, "As–As": 1, "As–Ge": 1}, "made": {"As–Se": 2}}, "neighbours_Å": "As 2.37, Ge 2.42, Se 2.49, Se 2.53, Ge 2.60, Se 2.75", "guest's_Bader_charge_e": 0.09, "cell's_moment_μB": 1.0, "guest's_Hirshfeld_moment_μB": 0.41, "lowest_empty_level": {"over_the_film's_valence_edge_eV": 0.44, "share_on_the_guest": 0.29}, "film's_strain_energy_eV": 1.22, "atoms_within_3.6_Å_of_the_guest_xyz": "As 0.06 0.59 2.29; Ge -2.35 -0.31 0.48; Se 1.15 -2.13 0.60; Se -0.78 2.40 -0.23; Ge 1.28 1.37 -1.80; Se -0.74 -1.63 -2.09"}, "highest_top": {"distance_from_the_lowest_site_Å": 7.4, "film's_bonds_changed_since_then": {"broken": {"As–As": 1}, "made": {"As–Ge": 1}}, "neighbours_Å": "As 2.37, As 2.39, Se 2.49, Se 2.55, As 2.58, As 2.95", "guest's_Bader_charge_e": 0.13, "cell's_moment_μB": 1.0, "guest's_Hirshfeld_moment_μB": 0.48, "lowest_empty_level": {"over_the_film's_valence_edge_eV": 0.22, "share_on_the_guest": 0.24}, "film's_strain_energy_eV": 1.55, "atoms_within_3.6_Å_of_the_guest_xyz": "As 0.01 -2.24 -0.78; As 1.41 -0.22 1.92; Se -2.14 -0.55 1.15; Se -0.62 1.76 -1.74; As 0.47 -0.39 -2.50; As -2.60 1.36 -0.32; As 3.29 0.57 0.52; As 2.83 -0.01 -1.88; As -0.60 2.39 2.60"}, "hops": [{"top_eV": 1.24, "neighbours_at_the_top_Å": "Ge 2.41, Se 2.51, Se 2.55, Se 2.59, As 2.64, As 2.75, As 2.98", "next_site_eV": 0.05, "neighbours_there_Å": "Ge 2.40, Se 2.44, Se 2.50, As 2.51, Se 2.53, Se 2.64", "guest_moves_Å": 2.5, "film's_largest_move_Å": 1.2, "lesser_sites_passed": 3}, {"top_eV": 1.23, "top_is": "the highest point of a pull or a band, as no saddle converged", "neighbours_at_the_top_Å": "Ge 2.46, Se 2.49, Se 2.53, As 2.57, As 2.67, Se 2.83, As 3.02", "next_site_eV": 0.58, "neighbours_there_Å": "As 2.39, As 2.42, Se 2.47, As 2.51, Ge 2.51, Se 2.59", "guest_moves_Å": 1.6, "film's_largest_move_Å": 1.1}, {"top_eV": 1.47, "neighbours_at_the_top_Å": "Ge 2.34, As 2.39, Se 2.41, Se 2.42, As 2.81", "next_site_eV": 0.4, "neighbours_there_Å": "Se 2.43, Ge 2.44, As 2.44, Se 2.46, As 2.57, As 3.11", "guest_moves_Å": 2.8, "film's_largest_move_Å": 0.7, "lesser_sites_passed": 3}, {"top_eV": 1.61, "neighbours_at_the_top_Å": "Se 2.40, Ge 2.41, As 2.46, Se 2.53, As 2.57, As 2.70", "next_site_eV": 0.63, "neighbours_there_Å": "As 2.42, As 2.45, Se 2.46, As 2.49, Se 2.52, Se 2.58", "guest_moves_Å": 2.4, "film's_largest_move_Å": 1.0, "lesser_sites_passed": 3}, {"top_eV": 1.57, "neighbours_at_the_top_Å": "As 2.42, As 2.43, As 2.48, Se 2.50, As 2.52, Se 2.69", "next_site_eV": 0.39, "neighbours_there_Å": "Se 2.44, As 2.47, As 2.47, As 2.51, As 2.60, Se 2.61, As 2.66", "guest_moves_Å": 1.0, "film's_largest_move_Å": 1.1, "lesser_sites_passed": 3}, {"top_eV": 1.63, "neighbours_at_the_top_Å": "As 2.37, As 2.39, Se 2.49, Se 2.55, As 2.58, As 2.95", "next_site_eV": 0.68, "neighbours_there_Å": "As 2.25, As 2.39, As 2.42, Se 2.55, Se 2.61", "guest_moves_Å": 4.4, "film's_largest_move_Å": 1.4, "lesser_sites_passed": 10}], "film's_bonds_changed_at_the_end": {"broken": {"As–As": 2}, "made": {"As–Ge": 1}}, "lasting_change_in_the_film_eV": 0.0}}, "cell 2": {"search": "12 paths that a learned potential proposed, 321 pulls (97 of them drawing together atoms of the film that had lost a bond) and 26 bands met 300 sites and 71 converged saddles, in 33,054 force calls, of which the last 5,231 gained little or nothing. It had gone on from a lower site that was found after it first ended.", "r²SCAN": {"lowest_site": {"film's_bonds_changed": {"broken": {"As–As": 1, "As–Se": 1, "Ge–Se": 2}, "made": {"As–Se": 1, "As–Ge": 1, "Ge–Se": 1}}, "neighbours_Å": "As 2.42, Se 2.46, Se 2.48, Se 2.48, Se 2.48, Ge 2.66", "guest's_Bader_charge_e": 0.29, "cell's_moment_μB": 1.0, "film's_strain_energy_eV": 1.57, "atoms_within_3.6_Å_of_the_guest_xyz": "As -1.50 -0.63 -1.79; Se -0.97 2.18 0.61; Se -1.48 -1.27 1.52; Se 1.36 1.13 -1.73; Se 1.02 -2.25 -0.21; Ge 2.15 0.82 1.33"}, "highest_top": {"distance_from_the_lowest_site_Å": 7.8, "film's_bonds_changed_since_then": {"broken": {"As–Ge": 1, "Ge–Se": 1}, "made": {"As–As": 1, "As–Ge": 1, "Ge–Se": 1}}, "neighbours_Å": "As 2.35, Se 2.35, Se 2.51, Se 3.11, Se 3.11, Ge 3.14, Ge 3.14", "guest's_Bader_charge_e": 0.29, "cell's_moment_μB": 1.0, "guest's_Hirshfeld_moment_μB": 0.8, "film's_strain_energy_eV": 0.74, "atoms_within_3.6_Å_of_the_guest_xyz": "As -0.28 1.99 -1.21; Se 2.18 -0.30 -0.83; Se -2.17 0.59 1.10; Se -0.89 -2.84 0.90; Se 0.89 -0.74 2.88; Ge -0.92 -1.38 -2.67; Ge -1.43 -1.18 2.54; Se 1.21 2.71 1.74; Ge -1.07 2.40 2.36"}, "hops": [{"top_eV": 0.63, "top_is": "the highest point of a pull or a band, as no saddle converged", "neighbours_at_the_top_Å": "As 2.42, Se 2.46, Se 2.47, Se 2.48, Se 2.50, Ge 2.70", "next_site_eV": 0.02, "neighbours_there_Å": "As 2.42, Se 2.46, Se 2.48, Se 2.48, Se 2.49, Ge 2.67", "guest_moves_Å": 0.0, "film's_largest_move_Å": 0.6}, {"top_eV": 2.04, "top_is": "the highest point of a pull or a band, as no saddle converged", "neighbours_at_the_top_Å": "Se 2.34, Se 2.39, Ge 2.48, Se 2.51, As 2.94, Se 3.21", "next_site_eV": 0.35, "neighbours_there_Å": "Se 2.43, Ge 2.43, Se 2.47, Ge 2.51, As 2.53, Se 2.57, As 2.61", "guest_moves_Å": 3.0, "film's_largest_move_Å": 1.1, "lesser_sites_passed": 2}, {"top_eV": 1.97, "neighbours_at_the_top_Å": "Ge 2.37, Se 2.41, Se 2.45, Se 2.46, Ge 2.94, Se 3.19", "next_site_eV": 1.27, "neighbours_there_Å": "Ge 2.39, Se 2.46, Se 2.48, As 2.49, Se 2.56, Se 2.62", "guest_moves_Å": 3.2, "film's_largest_move_Å": 1.2, "lesser_sites_passed": 2}, {"top_eV": 2.18, "neighbours_at_the_top_Å": "As 2.41, Se 2.46, As 2.52, Se 2.57, Ge 2.63, Se 3.23", "next_site_eV": 0.55, "neighbours_there_Å": "Ge 2.35, As 2.38, Se 2.46, Se 2.52, As 2.54", "guest_moves_Å": 1.5, "film's_largest_move_Å": 2.4, "lesser_sites_passed": 3}, {"top_eV": 2.22, "top_is": "the highest point of a pull or a band, as no saddle converged", "neighbours_at_the_top_Å": "As 2.35, Se 2.35, Se 2.51, Se 3.11, Se 3.11, Ge 3.14, Ge 3.14", "next_site_eV": 0.59, "neighbours_there_Å": "Ge 2.38, Se 2.43, As 2.44, Se 2.49, Se 2.57, Se 2.61", "guest_moves_Å": 3.1, "film's_largest_move_Å": 1.9, "lesser_sites_passed": 2}, {"top_eV": 2.06, "neighbours_at_the_top_Å": "Se 2.29, Se 2.43, Se 2.47, Ge 2.51, Se 2.85", "next_site_eV": 1.96, "neighbours_there_Å": "Se 2.29, Se 2.44, Se 2.46, Ge 2.47, Se 2.79", "guest_moves_Å": 1.6, "film's_largest_move_Å": 0.9, "lesser_sites_passed": 1}], "film's_bonds_changed_at_the_end": {"broken": {"As–Ge": 1, "Ge–Se": 1}, "made": {"As–As": 1, "Ge–Se": 1}}, "lasting_change_in_the_film_eV": -0.49}}}, "doubts": ["Some of these results are doubtful; see the notes after them."], "notes_on_the_results": {"doubts": ["At the lowest site in cell 1, the guest binds to or undoes a flaw of the cell's own (As with 4 bonds, Ge with 2 bonds, Se with 1 bonds), which may hold some of the charge, and may be rarer in a real film.", "At the lowest site in cell 2, in r²SCAN, r²SCAN+rVV10, PBEsol, HSE06 and DD-PBE0, much of the spin lies in the film, away from the guest.", "The highest top in cell 2 is the highest point of a pull or a band, as no saddle converged, so it's rough.", "At the lowest site in cell 2, the guest binds to or undoes a flaw of the cell's own (Ge with 3 bonds, Se with 1 bonds, Se with 3 bonds), which may hold some of the charge, and may be rarer in a real film."]}, "run_times": ["further relaxations at one charge, in r²SCAN at the searches' cutoff, in our DFT code, 2 runs (101 atoms): 360 to 362 s each on one H100.", "a stretch of the search for hops, in r²SCAN at the searches' cutoff, in our DFT code, 6 runs (101 atoms): 750 to 3,341 s each on one H100.", "bands that could complete a lower chain, in r²SCAN at the searches' cutoff, in our DFT code, 3 runs (101 atoms): 80 to 146 s each on one H100.", "single points in r²SCAN, with the search for lower states, in our DFT code, 9 runs (100 to 101 atoms): 203 to 2,361 s each on 8 vCPUs (AMD EPYC 9755).", "single points in r²SCAN, then r²SCAN+rVV10, then PBEsol, with the search for lower states, in our DFT code, 6 runs (101 atoms): 615 to 806 s each on 8 vCPUs (AMD EPYC 9755).", "single points in HSE06, then DD-PBE0, with the search for lower states, in our DFT code, 6 runs (101 atoms): 43 to 57 s each on one H100.", "relaxations of the film with the guest taken out, in r²SCAN at the searches' cutoff, in our DFT code, 3 runs (100 atoms): 538 to 876 s each on 4 vCPUs (AMD EPYC 9755).", "searches for saddles and their ends with a learned potential, and not DFT, 4 runs (101 atoms): 230 to 717 s each on one shared H100.", "saddles from proposed paths, in r²SCAN at the searches' cutoff, in our DFT code, 2 runs (101 atoms): 749 to 771 s each on one H100."]}